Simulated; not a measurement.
{"formula": "Tb2FeC4", "space_group": "Ibam", "property": "plasma frequency and Fermi velocity", "method": {"name": "r²SCAN", "program": "Our DFT code and BoltzTraP2 26.3.1", "known_error": "In our tests on 28 metals, its plasma frequencies missed the measured ones by 13% in the median and were mostly too high, most of all in the magnets Fe and FeSn, at 1.7 and 2.6 times the measured."}, "notes": ["BoltzTraP2 interpolated the bands from 432 irreducible k-points. The sums over the Fermi surface are at 300 K, without spin–orbit coupling. The plasma frequency is Drude's, unscreened. All electrons are taken to have one mean free path λ, which isn't calculated. Correlations that make electrons heavier are left out.", "These are the figures of the magnetic order that is given, and can change much with that order.", "The remaining notes are on the crystal's structure and ground state.", "Tb is calculated as trivalent, with its 4f electrons held in the core, so their moment and levels are left out. Its PAW file is pslibrary's, regenerated with an added f projector that was set by agreement with VASP.", "r²SCAN puts the magnetic metals Cr, Fe and Co too low in energy beside many of their compounds, so one that has been made can seem unstable, most of all where that element is among its competing phases."], "caution": "Some of these results are doubtful; see the notes after them.", "structure": {"cell": {"a": 7.459, "b": 9.692, "c": 5.031}, "sites": [["Tb", "8j", 0.1585, 0.3558, 0], ["Fe", "4a", 0, 0, 0.25], ["C", "8j", 0.1649, 0.0777, 0], ["C", "8j", 0.1638, 0.6279, 0]], "relaxed_in": "r²SCAN", "starting_structure": "a calculated one from the Materials Project"}, "values": {"plasma_frequency_eV": 0.62, "rms_fermi_velocity_1e5_m_per_s": 2.17, "resistivity_times_mean_free_path_1e-16_ohm_m2": 302, "lowest_plasma_frequency_eV": 0.46, "highest_plasma_frequency_eV": 0.82, "resistivity_times_mean_free_path_along_best_axis_1e-16_ohm_m2": 184, "resistivity_times_mean_free_path_along_worst_axis_1e-16_ohm_m2": 552}, "ground_state": {"method": "r²SCAN", "program": "our DFT code", "energy_above_hull_meV_per_atom": 2, "magnetic_order_without_4f_moments": "antiferromagnetic"}, "notes_on_the_results": {"notes": ["The plasma frequency is 0.82 eV along a, 0.53 along c and 0.46 along b, with a root mean square of 0.62. On their own k-mesh, these sums have 0.041 states per eV and atom at the Fermi level.", "The resistivity times λ is 184 × 10⁻¹⁶ Ω m² along a, 373 along c and 552 along b, with a harmonic mean of 302.", "In this method it has few carriers, whose number rests on a slight overlap of the bands, so these figures are only rough.", "The remaining notes are on the crystal's structure and ground state.", "DFT often gives a metal weak moments, outside its 4f shells, that the real one lacks, so this one's may not be real."]}, "run_times": {"this_property": ["Our DFT code, r²SCAN single point with band energies, 5 runs (28 atoms, 288 k-points, spin-polarised): from 49 s (bands at 58 k-points) to 2.1 min (bands at 320 k-points) on 16 vCPUs (AMD EPYC), summing to 7.9 min.", "BoltzTraP2, band interpolation and Boltzmann transport, 3 runs (28 atoms): from 3 s (10 bands, 58 irreducible k-points) to 3 s (12 bands, 432 irreducible k-points) on 4 vCPUs (Intel Xeon), summing to 9 s.", "Together these used 2.1 vCPU-hours."]}}